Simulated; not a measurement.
{"formula": "BaCa2LaTe4", "space_group": "P2/m", "property": "optical response and colour of a metal", "method": {"name": "r²SCAN+rVV10", "program": "dft", "known_error": "In our tests on 21 metals, its reflectance near 633 nm missed the measured one by 4 percentage points in the median, but by 19 to 28 in copper, TiN and AuAl₂, and in an earlier test by 38 in VN."}, "notes": ["The spectrum is that of independent particles, without local fields or spin–orbit coupling. The free electrons' damping isn't calculated, but taken as 0.1 eV. The transitions between bands are smeared by 0.1 eV, and their lifetimes, which would smooth peaks and dips, are left out.", "A reflectance is a flat surface's at normal incidence, and the colour is that of its mirror reflection in daylight. They and ε are means over polarisations. The film is free-standing and has that mean ε, and the sunlight is AM1.5G. The sphere is far smaller than the wavelength, and a value for a range is a mean over photon energy.", "r²SCAN+rVV10 misplaces the f levels of La, so the transitions from or to them are unreliable.", "The lowest plasmon is taken as the first energy at which ε₁ rises through zero with an ε₂ under 2, or under 5 if that zero is sharp. The strongest peak of energy loss can lie far higher."], "values": {"unscreened_plasma_energy_of_free_electrons_eV": 2.8, "least_unscreened_plasma_energy_over_polarisations_eV": 2.67, "polarisation_of_plasmon_and_onset": "none, as they are those of the mean ε", "lowest_plasmon_eV": 1.05, "interband_onset_eV": 0.61, "width_of_clear_window_above_plasmon_eV": 0.0, "reflectance_percent": {"450 nm": 26, "550 nm": 18, "633 nm": 15, "650 nm": 14}, "permittivity_at_633_nm": {"ε1": 5.0, "ε2": 0.59}, "interband_ε2": {"0.5 eV": 0.28, "0.75 eV": 1.7, "1 eV": 1.1, "1.25 eV": 1.7, "1.5 eV": 0.78, "2 eV": 0.48, "3 eV": 4.3, "5 eV": 7.6}, "colour_CIELAB": {"L*": 49, "a*": 1, "b*": -14, "C*": 14}, "sunlight_absorbed_by_an_opaque_piece_percent": 76, "daylight_through_a_10_nm_film_percent": 88, "width_of_hyperbolic_range_eV": 0.0, "absorption_of_a_small_sphere_in_water_um2_per_um3": {"400 to 700 nm": 2.5, "700 to 1350 nm": 8.8}, "mean_interband_ε2_from_800_to_2500_nm": 1.2}, "structure": {"cell": {"a": 7.983, "b": 4.591, "c": 8.03, "beta": 109.2}, "sites": [["Ba", "1a", 0, 0, 0], ["Ca", "1e", 0.5, 0.5, 0], ["Ca", "1g", 0.5, 0, 0.5], ["La", "1f", 0, 0.5, 0.5], ["Te", "2m", 0.2634, 0, 0.7455], ["Te", "2n", 0.2698, 0.5, 0.2669]], "relaxed_in": "r²SCAN+rVV10", "starting_structure": "a calculated one from the Alexandria database"}, "ground_state": {"method": "r²SCAN+rVV10", "program": "dft", "energy_above_hull_meV_per_atom": 53, "magnetic_order": "none"}, "notes_on_the_results": {"notes": ["The free electrons' plasma energy is 2.80 eV (2.9 along b, 2.8 at 47° from c and 2.7 at 28° from a). With the transitions between bands, the lowest plasmon lies at 1.05 eV, where the mean ε₁ rises through zero and ε₂, with the free electrons' part, is 1.9.", "Up to 8 eV, the mean ε₂ of the transitions between bands has local peaks of 1.7 at 1.2 eV and 9.8 at 5.4 eV. It first reaches 1 at 0.61 eV. It is over 1 at the plasmon, so no clear window, in which it would stay under 1, opens there.", "At 633 nm, depending on the polarisation, the reflectance runs from 13 to 16%, a contrast of 3 points.", "Between 0.5 and 5 eV, a small sphere of it in water absorbs with its most prominent peak at 0.88 eV, where its cross-section for each volume is 45 μm² per μm³ and ε is −3.2 + 1.6i. The sphere's plasmon needs ε₁ near −3.5 and a small ε₂.", "From 5.97 eV to 6.69 eV, ε₁ is negative for one polarisation and positive for another, and that is the widest of several such stretches. But to count as hyperbolic it has to be larger in size than ε₂ in both, and no such range is 0.05 eV wide. Within that stretch it comes nearest at 6.55 eV, where ε is −0.78 + 7.1i along b and 0.79 + 7.0i at 30° from a."]}, "run_times": {"this_property": ["r²SCAN+rVV10 single point with independent-particle optics (8 atoms, 240 k-points, 120-point k-mesh for the optics, 155 bands, k·p interpolation between the k-points): 43 s on 16 vCPUs (AMD EPYC)."]}}